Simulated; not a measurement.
{"formula": "Mn2Si(P2O7)2", "space_group": "C2/c", "property": "electric field gradients and quadrupole couplings", "method": {"name": "r²SCAN+U (U = 1.7 eV on Mn)", "program": "dft", "known_error": "In our tests on 74 crystals, none a known magnet or with a U, 83 quadrupole couplings lay typically 10% from the measured ones, but small ones can be far off, and in four salts with nearly degenerate d orbitals Fe's Mössbauer splittings were mostly 1.6 to 3 times too large."}, "notes": ["The gradients are for atoms at rest. Vzz is the tensor's principal value of largest size. A coupling is the size of eQVzz/h, for the isotope's tabulated quadrupole moment Q (Stone, IAEA, INDC(NDS)-0833, 2021). A site's number counts its element's sites in the structure's order.", "The gradients are those of the magnetic state, whose order, uneven filling of the orbitals or slight distortion can give a site a gradient or an asymmetry that the structure's symmetry forbids. Where it makes a site's atoms differ, the largest is given. An NQR line leaves out the hyperfine field of that order, which would split it.", "The remaining notes are on the crystal's structure and ground state.", "In our tests on oxides of divalent Mn or Ni, the gap in r²SCAN with a U was mostly too narrow, by up to 1.8 eV.", "r²SCAN+U can choose the wrong magnetic order, or give one to a crystal that really has none."], "values": {"sites": {"Mn": {"Vzz_1e21_V_per_m2": -5.69, "asymmetry": 0.08, "Vzz_axis": "towards a neighbouring O", "isotope": "55Mn", "quadrupole_coupling_size_MHz": 45.4, "highest_NQR_line_MHz": 13.6}, "Si": {"Vzz_1e21_V_per_m2": -1.12, "asymmetry": 0.63}, "P1": {"Vzz_1e21_V_per_m2": -6.03, "asymmetry": 0.6}, "P2": {"Vzz_1e21_V_per_m2": -6.5, "asymmetry": 0.53}, "O1": {"Vzz_1e21_V_per_m2": 12.3, "asymmetry": 0.25, "isotope": "17O", "quadrupole_coupling_size_MHz": 7.63, "highest_NQR_line_MHz": 2.26}, "O2": {"Vzz_1e21_V_per_m2": 13.4, "asymmetry": 0.06, "isotope": "17O", "quadrupole_coupling_size_MHz": 8.28, "highest_NQR_line_MHz": 2.48}, "O3": {"Vzz_1e21_V_per_m2": 13.4, "asymmetry": 0.51, "isotope": "17O", "quadrupole_coupling_size_MHz": 8.29, "highest_NQR_line_MHz": 2.38}, "O4": {"Vzz_1e21_V_per_m2": 8.69, "asymmetry": 0.16, "isotope": "17O", "quadrupole_coupling_size_MHz": 5.38, "highest_NQR_line_MHz": 1.61}, "O5": {"Vzz_1e21_V_per_m2": 9.03, "asymmetry": 0.05, "isotope": "17O", "quadrupole_coupling_size_MHz": 5.59, "highest_NQR_line_MHz": 1.68}, "O6": {"Vzz_1e21_V_per_m2": 8.67, "asymmetry": 0.5, "isotope": "17O", "quadrupole_coupling_size_MHz": 5.37, "highest_NQR_line_MHz": 1.54}, "O7": {"Vzz_1e21_V_per_m2": 8.93, "asymmetry": 0.51, "isotope": "17O", "quadrupole_coupling_size_MHz": 5.53, "highest_NQR_line_MHz": 1.58}}}, "structure": {"cell": {"a": 17.14, "b": 5.072, "c": 12.411, "beta": 103.35}, "sites": [["Mn", "8f", 0.2461, 0.1544, 0.1313], ["Si", "4e", 0, 0.8511, 0.25], ["P", "8f", 0.1218, 0.3583, 0.6324], ["P", "8f", 0.1338, 0.169, 0.4147], ["O", "8f", 0.0433, 0.3363, 0.6765], ["O", "8f", 0.0636, 0.037, 0.3296], ["O", "8f", 0.0914, 0.2156, 0.5153], ["O", "8f", 0.1393, 0.3591, 0.1177], ["O", "8f", 0.153, 0.426, 0.3697], ["O", "8f", 0.1891, 0.1942, 0.7014], ["O", "8f", 0.2015, 0.0238, 0.9529]], "relaxed_in": "r²SCAN+U (U = 1.7 eV on Mn)", "starting_structure": "a measured one from the Crystallography Open Database"}, "ground_state": {"method": "r²SCAN+U", "program": "dft", "energy_above_hull_meV_per_atom": 0, "magnetic_order": "antiferromagnetic"}, "notes_on_the_results": {"notes": ["Among the atoms of Mn, Vzz lies along 2 different directions.", "By Löwdin's projections, Mn's d orbitals hold 5.18 electrons, and dxy + dx²−y² − (dxz + dyz)/2 − dz² is −0.03, with z along the axis of Vzz. These counts move charge from anions to cations, so they compare only between sites with like neighbours, and to about 0.03 electron. A positive imbalance makes Vzz more positive, but uneven p orbitals, which aren't counted, often outweigh it."]}, "run_times": {"this_property": ["r²SCAN+U single point with electric field gradients (42 atoms, 96 k-points, spin-polarised): 88 s on 16 vCPUs (AMD EPYC).", "r²SCAN+U single point (42 atoms, 96 k-points, spin-polarised): 85 s on 16 vCPUs (AMD EPYC).", "Together these used 46 vCPU-minutes."]}}